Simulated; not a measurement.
{"formula": "CuPN2", "space_group": "I-42d", "property": "effective masses", "method": {"name": "r²SCAN without spin–orbit coupling or phonons, as the bare bands' conductivity masses, averaged over each edge's carriers at 300 K", "program": "The DFT code and BoltzTraP2 26.3.1"}, "notes": ["A carrier's mass is the harmonic mean over directions.", "The distance to the next band is the least at one k-point, among the states within 0.1 eV of the edge.", "Coordinates of k are in the reciprocal axes of the conventional cell.", "The remaining notes are on the crystal's structure and ground state.", "The gap in r²SCAN is typically 20 to 30% too narrow, by our tests."], "caution": "Some of these results are doubtful; see the notes after them.", "values": {"electron_mass_mₑ": 0.42, "electron_masses_by_direction_mₑ": {"in the ab plane": 0.37, "along c": 0.58}, "electron_density_of_states_mass_mₑ": 0.42, "effective_density_of_conduction_states_at_300_K_per_cm3": 6.9e+18, "conduction_bottom_at": "Γ", "distance_to_the_next_conduction_band_eV": 0.25, "hole_mass_mₑ": 3.7, "hole_masses_by_direction_mₑ": {"in the ab plane": 3.1, "along c": 6.0}, "hole_density_of_states_mass_mₑ": 7.8, "effective_density_of_valence_states_at_300_K_per_cm3": 5.5e+20, "valence_top_at": "near k = (0.67, 0, 0)", "distance_to_the_next_valence_band_eV": 0.02}, "structure": {"cell": {"a": 4.461, "c": 7.692}, "sites": [["Cu", "4a", 0, 0, 0], ["P", "4b", 0, 0, 0.5], ["N", "8d", 0.3341, 0.25, 0.125]], "relaxed_in": "r²SCAN", "starting_structure": "a calculated one from the Materials Project"}, "ground_state": {"method": "r²SCAN", "program": "dft", "energy_above_hull_meV_per_atom": 16, "magnetic_order": "none"}, "notes_on_the_results": {"on_the_method": {"known_error": "We have no test on bands as narrow as its holes', whose masses depend strongly on the functional, and whose real carriers often hop as small polarons, while in our tests the electrons' masses of 12 semiconductors were 8% off HSE06's."}}, "run_times": {"this_property": ["r²SCAN single point with band energies, 7 runs (8 atoms, 5×5×5 k-mesh): from 5 s (bands at 1 k-point) to 29 s (bands at 320 k-points) on 4 vCPUs, summing to 1.9 min.", "BoltzTraP2, band interpolation and Boltzmann transport (8 atoms, 6 bands, 506 irreducible k-points): 38 s on 4 vCPUs (AMD EPYC).", "Together these used 10 vCPU-minutes."]}}